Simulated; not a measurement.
{"formula": "LaGa2Al4", "space_group": "Cmmm", "property": "relaxed structure and formation energy", "method": {"name": "r²SCAN", "program": "dft", "known_error": "On alloys and other crystals with few anions or none in our tests, it missed measured formation enthalpies by 0.05 eV per atom and volumes by 1.5% on average. Its competing phases and elements may have used any of our builds. Put on one zero, their energies agreed within 0.13 meV per atom in nine of ten, but about one magnetic run in fifty ended in another state."}, "notes": ["A learned potential took the relaxation's first steps, and DFT finished it. No distortion of lower symmetry was looked for, except any that an order of spins or orbitals brings, so the crystal may be unstable against one.", "The hull is built from a list of measured and predicted phases of these elements, in the same method. Most of those were relaxed by a learned potential and then loosely by DFT, which in a few left the potential's cell as it was.", "The states at the Fermi level are averaged over about 0.1 eV.", "A label such as Al1 counts that element's sites, in the structure's order.", "The formation energy is relative to double hcp La, α-Ga and fcc Al.", "Our list of phases has no other structure of this formula, so none was compared."], "structure": {"cell": {"a": 4.235, "b": 15.039, "c": 4.217}, "sites": [["La", "2a", 0, 0, 0], ["Ga", "4j", 0, 0.4161, 0.5], ["Al", "4i", 0, 0.3098, 0], ["Al", "4j", 0, 0.1862, 0.5]], "relaxed_in": "r²SCAN", "before_relaxation": {"source": "a calculated one from the Alexandria database", "space_group": "Cmmm", "cell": {"a": 4.228, "b": 15.376, "c": 4.208}, "sites": [["La", "2a", 0, 0, 0], ["Ga", "4j", 0, 0.4176, 0.5], ["Al", "4i", 0, 0.3106, 0], ["Al", "4j", 0, 0.1853, 0.5]]}}, "values": {"formation_energy_eV_per_atom": -0.319, "energy_above_hull_meV_per_atom": 75, "cohesive_energy_eV_per_atom": 3.74, "band_gap_eV": 0.0, "states_at_fermi_level_per_eV_per_atom": 0.49, "unenhanced_sommerfeld_coefficient_mJ_per_K2_per_mol_of_atoms": 1.16, "density_g_per_cm3": 4.78, "volume_Å3_per_atom": 19.18, "magnetic_order": "none", "dimensions_of_bonding": 3, "is_polar": false, "nearest_neighbours_Å": {"Ga–Ga": 2.52, "Ga–Al": 2.62, "La–Ga": 3.24}, "neighbours": {"La": "8 Ga at 3.24 Å and 8 Al (4 at 3.51 and 4 at 3.56 Å)", "Ga": "1 Ga at 2.52 Å, 4 Al (2 at 2.62 and 2 at 2.65 Å) and 4 La at 3.24 Å", "Al1": "2 Ga at 2.65 Å, 8 Al (2 at 2.78, 2 at 2.81 and 4 at 2.99 Å) and 2 La at 3.56 Å [distorted cuboctahedron]", "Al2": "2 Ga at 2.62 Å, 8 Al (2 at 2.81, 2 at 2.86 and 4 at 2.99 Å) and 2 La at 3.51 Å [1 more Ga at 3.46 Å]"}, "lowest_mixture_of_other_formulas": [{"formula": "LaGa2Al2", "space_group": "I4/mmm", "share_of_atoms": 0.714, "formation_energy_eV_per_atom": -0.551, "structure_is_from": "the Materials Project"}, {"formula": "Al", "share_of_atoms": 0.286}], "energy_above_that_mixture_meV_per_atom": 75}, "notes_on_the_results": {"notes": ["No moments survive from a start with parallel spins."]}, "run_times": {"relaxation_and_ground_state": ["The learned potential PET-MAD, first guess at the structure, which DFT may not use (7 atoms): 13 s on 4 vCPUs (AMD EPYC).", "r²SCAN single point, 4 runs (7 atoms): from 5 s (224 k-points, light settings) to 9 s (672 k-points) on 4 vCPUs (AMD EPYC), summing to 30 s.", "r²SCAN relaxation, 2 runs (7 atoms): 7 s (280 k-points, 5 steps) and 8 s (672 k-points, 4 steps) on 16 vCPUs (AMD EPYC).", "r²SCAN single point with band energies (7 atoms, 336 k-points, bands at 286 k-points): 6 s on 16 vCPUs (AMD EPYC).", "Together these used 8.5 vCPU-minutes."]}}